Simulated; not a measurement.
{"step": "CH3C(CH)O* → CH3CO* + CH*", "face": "Ir(111)", "about": "Part of a network of reactions for the thermal atomic layer deposition of Ir on itself. The slab was cut from the crystal at rev-vdW-DF2's lattice (a = 3.859 Å), and is 11.1 Å thick, with its lowest 67% of atoms held. In rev-vdW-DF2's tests of this slab with Cl, CO and an adatom, a finer k-mesh than the energies' moved an energy of adsorption by up to 0.02 eV (1.0%), a wider cell (where the site was the same) by 0.05 eV (2.3%), and more held layers by 0.06 eV (2.9%), where the percentages are of those energies' mean size.", "method": "Plane-wave PAW DFT in our DFT code. rev-vdW-DF2 made the structures and vibrations, from starts that learned potentials proposed, and r²SCAN+rVV10, optB88-vdW and RPBE are single points on those structures. optB88-vdW is close kin to rev-vdW-DF2, so their agreement shows little, and RPBE has no dispersion, so it binds large fragments too weakly. A star marks what is adsorbed. Each fragment is alone in its cell on a clean face, where a film that grows is crowded and rough. Energies are electronic, with no zero-point energy unless they say so. The slab is Ir96, with its lowest 64 atoms held, in a cell of 1.03 nm² by 30 Å, with a dipole correction. Its k-mesh is 2×2 shifted for structures and 3×3 shifted for energies, which are extrapolated from a Gaussian smearing of 0.2 eV. Each energy had a search for lower electronic states. rev-vdW-DF2's also tested for a magnet, and the other methods have spin only where it found one. Wavenumbers are with the slab held still, so by the reduced mass the stretch of a bond to one of its atoms is too low, by up to about half where that atom is much the lighter. Reactants and products are each at their lowest found, and apart, from runs that aren't among those timed here. Atoms count as bonded within 1.22 times the sum of their covalent radii plus 0.1 Å, and hollows of different stacking aren't told apart.", "search": "The learned potential PET-MAD began 18 scans and 40 guesses with the bonds half made, and refined the lowest, which it also tried at 24 other places. Another learned potential climbed from 32 copies of the lowest tops. DFT tried 3 of the lowest paths, and a lower one may exist. Moves between sites and conformers are taken to be faster than the step. One calculator jumped between all these structures, which is the likely cause of any warning on its trajectory's energy.", "known_errors": ["Against 15 barriers of small molecules on Ru, Rh, Ir and NiAl, derived from measurements (three are those of functionals that match molecular beams, one of them RPBE), the mean absolute error was 0.41 eV (46% of the mean size) in rev-vdW-DF2, 0.50 (55%) in r²SCAN+rVV10, 0.35 (39%) in optB88-vdW and 0.16 (18%) in RPBE. On average rev-vdW-DF2 put the 7 from the gas 0.56 eV (77%) too low, the 5 splittings on the surface 0.29 eV (31%) too low and the 3 recombinations 0.28 eV (22%) too high. In rev-vdW-DF2, 29 differences between them of over 0.2 eV (0.87 on average) were 58% off, and 86% had the right sign. So rev-vdW-DF2 missed our pass mark (0.2 eV and 25%, with differences under 50% off and 85% right in sign). RPBE met it. Trends between faces are barely tested. No measured case had a halogen, a precursor or a large ligand, or was on Mo or a silicide.", "A random 162 steps were searched again on PET-MAD alone, about three times as hard and from another seed. In rev-vdW-DF2 its top was over 0.1 eV lower (about 14% of a typical barrier) in 24, and that much higher in 11. Only 10 of the lower ones were converged saddles that lead to the products, and those were at most 0.5 eV lower.", "As a test of the program alone, VASP made r²SCAN+rVV10 single points on the same structures for 1099 steps of smaller fragments without spin. Its barriers differed from our DFT code's by a mean 0.004 eV (0.6% of their mean size), and by at most 0.03."], "outcome": "The top is a saddle that was converged on DFT's forces, with a negative curvature along its mode. DFT relaxations from its two sides gave the structures before and after it. Those could stop at 0.05 eV/Å, so either may be a shelf and no true minimum.", "top_above_the_reactants_eV": {"rev-vdW-DF2": 0.61, "r²SCAN+rVV10": 0.6, "optB88-vdW": 0.69, "RPBE": 0.76, "range": "0.16 eV, 24% of their mean size (0.09 eV without RPBE)"}, "reaction_energy_eV": {"rev-vdW-DF2": -0.5, "r²SCAN+rVV10": -0.59, "optB88-vdW": -0.45, "RPBE": -0.42, "range": "0.17 eV, 35% of their mean size (0.14 eV without RPBE)", "signs": "agree"}, "rates": {"about": "By transition-state theory, at kT/h over the highest in free energy of the top and the two sides, with no tunnelling, diffusion or count of equivalent paths. Where two fragments meet, a constant is per site, and is to be multiplied by both coverages. The adsorbate's atoms vibrate harmonically on a rigid slab, with imaginary modes and those under 50 cm⁻¹ raised to that, which understates the entropy of what is loosely bound.", "°C": [200, 300, 400], "forward": {"rev-vdW-DF2_zero_point_change_to_the_top_eV": -0.09, "rev-vdW-DF2_prefactor_over_the_top_at_300_°C_per_s": "1.9e+12", "log10_rate_constant_per_s": {"rev-vdW-DF2": [6.7, 7.7, 8.4], "r²SCAN+rVV10": [6.8, 7.8, 8.5], "optB88-vdW": [5.8, 7.0, 7.8], "RPBE": [5.1, 6.4, 7.3], "range": [1.7, 1.4, 1.2], "range_without_RPBE": [1.0, 0.8, 0.7]}}, "backward": {"rev-vdW-DF2_zero_point_change_to_the_top_eV": -0.01, "rev-vdW-DF2_prefactor_over_the_top_at_300_°C_per_s": "1.3e+12", "log10_rate_constant_per_s": {"rev-vdW-DF2": [0.4, 2.5, 3.9], "r²SCAN+rVV10": [-0.4, 1.8, 3.3], "optB88-vdW": [0.0, 2.2, 3.6], "RPBE": [-0.4, 1.8, 3.4], "range": [0.8, 0.7, 0.6], "range_without_RPBE": [0.8, 0.7, 0.6]}}}, "in_rev-vdW-DF2": {"apart": {"CH3C(CH)O*": "C to 2 Ir; O to 1 Ir", "CH3CO*": "C to 1 Ir; O to 1 Ir", "CH*": "C to 3 Ir"}, "along_the_path": {"before": {"eV_against_the_top_on_the_structures_mesh": -0.6, "parting_C1–C3_Å": 1.44, "bonded": "C to 2 Ir; O to 1 Ir"}, "top": {"eV_against_the_top_on_the_structures_mesh": 0.0, "parting_C1–C3_Å": 1.77, "bonded": "C to 3 Ir; C to 1 Ir; O to 1 Ir"}, "after": {"eV_against_the_top_on_the_structures_mesh": -0.68, "parting_C1–C3_Å": 2.65, "bonded": "C to 3 Ir; C to 1 Ir; O to 1 Ir"}}, "at_the_top": {"bonds_to_the_slab_Å": {"C1–Ir(s)": [2.0, 2.12, 2.17], "C3–Ir(s)": [2.06], "O8–Ir(s)": [2.09]}, "own_bonds_Å": {"C1–H2": 1.1, "C1–C3": 1.77, "C3–C4": 1.5, "C4–H5": 1.1, "C4–H6": 1.1, "C4–H7": 1.1, "C3–O8": 1.3}, "bader_charge_e": -0.54, "bader_charges_e": {"C1": -0.43, "H2": 0.11, "C3": 0.63, "C4": 0.03, "H5": 0.04, "H6": 0.03, "H7": 0.03, "O8": -1.0}, "work_function_eV": {"clean": 5.75, "with_it": 5.09}, "d_band_centre_of_the_bonded_atoms_when_clean_eV": -2.13, "largest_move_of_a_slab_atom_Å": 0.19, "wavenumbers_cm-1": "497i 142 161 195 210 317 364 437 483 584 614 656 889 948 997 1067 1276 1338 1412 1418 2940 2970 3004 3043", "structure_Å": "C1 0.00 0.00 1.42; H2 -0.12 -0.56 2.37; C3 1.01 1.31 2.05; C4 1.76 0.93 3.29; H5 2.65 1.58 3.37; H6 1.13 1.10 4.18; H7 2.10 -0.11 3.26; O8 0.43 2.47 2.06; Ir(s) 1.56 0.69 0.17; Ir(s) 0.13 -1.69 0.06; Ir(s) -1.33 0.65 0.07; Ir(s) 0.11 3.05 0.08"}}, "run_times": ["a search for a fragment's poses with the learned potential PET-MAD (104 atoms): 380 s on 16 vCPUs (AMD EPYC).", "a search for a step's saddles with the learned potential PET-MAD (104 atoms): 1,263 s on 16 vCPUs (AMD EPYC).", "rev-vdW-DF2 search for a saddle and its ends in our DFT code, with the learned potential PET-MAD choosing the steps, 2 runs (104 atoms): 609 to 822 s each on 16 vCPUs (AMD EPYC).", "rev-vdW-DF2 relaxation of a slab in our DFT code (96 atoms): 58 s on 16 vCPUs (AMD EPYC).", "rev-vdW-DF2 single point on a slab in our DFT code, with a search for lower electronic states, 3 runs (96 to 104 atoms): 37 to 493 s each on 16 vCPUs (AMD EPYC).", "r²SCAN+rVV10 single point on a slab in our DFT code, with a search for lower electronic states, 2 runs (96 to 104 atoms): 248 to 276 s each on 16 vCPUs (AMD EPYC).", "optB88-vdW single point on a slab in our DFT code, with a search for lower electronic states, 2 runs (96 to 104 atoms): 70 to 77 s each on 16 vCPUs (AMD EPYC).", "RPBE single point on a slab in our DFT code, with a search for lower electronic states, 2 runs (96 to 104 atoms): 52 to 61 s each on 16 vCPUs (AMD EPYC).", "searches for saddles and their ends with a learned potential, and not DFT (104 atoms): 15 s on one shared H100.", "rev-vdW-DF2 force constants of an adsorbate by finite differences in our DFT code, 2 runs (104 atoms): 561 to 578 s each on 16 vCPUs (AMD EPYC)."]}